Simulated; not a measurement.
{"formula": "AuGaSe2", "space_group": "P4_2/m", "property": "refractive index and optical absorption", "method": {"name": "r²SCAN+rVV10 by independent particles, moved to HSE06's gap, without excitons, local fields, phonons or spin–orbit coupling", "program": "dft", "known_error": "In our tests on 54 crystals with direct gaps over 1.2 eV, it missed the refractive index measured below the gap by 3% on average, while Abbe numbers were about a quarter too high, and absorption near the edge was often only half the measured."}, "notes": ["If p, d or f levels of Au form a band edge, spin–orbit coupling mixes them, which can brighten a weak or forbidden transition, though not one that parity forbids.", "The onsets share the error of HSE06's gap. In our tests on 150 semiconductors to which it gave 1 to 4 eV, HSE06 missed the measured gap by 0.3 eV on average, and was up to about 1 eV too narrow in ionic ones.", "Coordinates of k are in the reciprocal axes of the conventional cell.", "The remaining notes are on the crystal's structure and ground state.", "The gap in r²SCAN+rVV10 is typically 20 to 30% too narrow, by our tests."], "caution": "Some of these results are doubtful; see the notes after them.", "structure": {"cell": {"a": 5.976, "c": 6.378}, "sites": [["Au", "2c", 0, 0.5, 0], ["Ga", "2e", 0, 0, 0.25], ["Se", "4j", 0.252, 0.1824, 0]], "relaxed_in": "r²SCAN+rVV10", "starting_structure": "a calculated one from the Open Quantum Materials Database"}, "values": {"refractive_index_at_long_wavelengths": 2.42, "electronic_permittivity": 5.86, "refractive_index_at_589_nm": 2.57, "refractive_index_at_589_nm_by_polarisation": {"across c": 2.54, "along c": 2.61}, "birefringence_at_long_wavelengths": 0.046, "birefringence_at_589_nm": 0.067, "abbe_number": 13, "onset_of_direct_absorption_at_1_per_μm_eV": 3.45, "onset_above_band_gap_eV": 0.66, "onset_of_direct_absorption_at_10_per_μm_eV": 3.73, "direct_absorption_at_589_nm_per_μm": 0, "efficiency_of_an_ideal_solar_cell_0.5_μm_thick_by_direct_absorption_percent": 1.1}, "ground_state": {"method": "r²SCAN+rVV10", "program": "dft", "energy_above_hull_meV_per_atom": 81, "magnetic_order": "none"}, "notes_on_the_results": {"notes": ["Every transition is moved up by 0.67 eV, which makes the least direct gap 3.44 eV, as in HSE06. The band gap in HSE06 is 2.80 eV, and without phonons nothing is absorbed between the two.", "The transition across r²SCAN+rVV10's least direct gap, at a point near k = (0.11, 0.18, 0.25), is weak: its Kane energy 2|p|²/m is 0.23 eV, as a mean over polarisations (0.29 across c and 0.10 along c). The first transition at that point whose mean Kane energy is 1 eV or more lies 1.06 eV higher.", "The polarisations' onsets lie close together: their spread, from where one reaches 1 per μm to where all do, is 0.04 eV.", "Up to 10 eV, the mean ε₂, smoothed, has peaks of 9.4 at 5.0 eV, 9.1 at 6.0 eV and 9.8 at 7.2 eV.", "Sunlight (AM1.5G) offers 3.1 mA/cm² above the band gap of 2.80 eV, of which a film 500 nm thick on a mirror, with no reflection at its front, absorbs 0.5 by direct transitions. With only the radiative loss of a perfect absorber with that gap, a film's efficiency would be 1.1%. With so indirect a gap a real film also absorbs with a phonon's help, as silicon does, and could be far more efficient.", "Spin–orbit coupling, which is left out, narrows the least direct gap by 0.10 eV, and may move the onsets by as much.", "The remaining notes are on the crystal's structure and ground state.", "Learned potentials relaxed some other structures of this formula and put them higher, and DFT didn't calculate them, so one may still be lower."]}, "run_times": {"this_property": ["HSE06 single point with band energies (8 atoms, 54 k-points, bands at 4 k-points): 20 s on 16 vCPUs (AMD EPYC).", "r²SCAN+rVV10 single point with independent-particle optics, 2 runs (8 atoms, 96 k-points): 18 s (1 k-point for the optics, 18 empty bands) and 3.5 min (41 empty bands) on 4 vCPUs (AMD EPYC).", "Together these used 20 vCPU-minutes."]}}